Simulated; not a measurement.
{"formula": "SrCeGe2O7", "space_group": "C2", "property": "electric field gradients and quadrupole couplings", "method": {"name": "r²SCAN", "program": "dft", "known_error": "In our tests on 74 crystals, 83 quadrupole couplings of various elements lay typically 10% from the measured ones, and within 25% four times in five, though small ones can be far off."}, "notes": ["The gradients are for atoms at rest. Vzz is the tensor's principal value of largest size. A coupling is the size of eQVzz/h, for the isotope's tabulated quadrupole moment Q (Stone, IAEA, INDC(NDS)-0833, 2021). A site's number counts its element's sites in the structure's order.", "Spin–orbit coupling is left out, which can move the gradients at and beside Ce. In our tests it moved some heavy elements' by next to nothing, and Bi's in Bi₂Se₃ by over half.", "The remaining notes are on the crystal's structure and ground state.", "The gap in r²SCAN is typically 20 to 30% too narrow, by our tests."], "caution": "Some of these results are doubtful; see the notes after them.", "values": {"sites": {"Sr": {"Vzz_1e21_V_per_m2": 9.97, "asymmetry": 0.67, "isotope": "87Sr", "quadrupole_coupling_size_MHz": 73.5, "highest_NQR_line_MHz": 11.8}, "Ce": {"Vzz_1e21_V_per_m2": 11.5, "asymmetry": 0.99}, "Ge": {"Vzz_1e21_V_per_m2": 5.67, "asymmetry": 0.53, "isotope": "73Ge", "quadrupole_coupling_size_MHz": 26.8, "highest_NQR_line_MHz": 4.37}, "O1": {"Vzz_1e21_V_per_m2": 11.6, "asymmetry": 0.39, "Vzz_axis": "at 18° to its shortest bond (to Ge)", "isotope": "17O", "quadrupole_coupling_size_MHz": 7.19, "highest_NQR_line_MHz": 2.1}, "O2": {"Vzz_1e21_V_per_m2": 9.16, "asymmetry": 0.24, "Vzz_axis": "towards a neighbouring Ge", "isotope": "17O", "quadrupole_coupling_size_MHz": 5.67, "highest_NQR_line_MHz": 1.68}, "O3": {"Vzz_1e21_V_per_m2": 9.03, "asymmetry": 0.2, "Vzz_axis": "towards a neighbouring Ge", "isotope": "17O", "quadrupole_coupling_size_MHz": 5.59, "highest_NQR_line_MHz": 1.66}, "O4": {"Vzz_1e21_V_per_m2": 8.29, "asymmetry": 0.04, "Vzz_axis": "towards a neighbouring Ge", "isotope": "17O", "quadrupole_coupling_size_MHz": 5.13, "highest_NQR_line_MHz": 1.54}}}, "structure": {"cell": {"a": 7.353, "b": 9.342, "c": 4.942, "beta": 100.55}, "sites": [["Sr", "2a", 0, 0, 0], ["Ce", "2a", 0, 0.602, 0], ["Ge", "4c", 0.2153, 0.2823, 0.4233], ["O", "2b", 0, 0.2222, 0.5], ["O", "4c", 0.124, 0.7887, 0.2714], ["O", "4c", 0.1979, 0.4415, 0.2347], ["O", "4c", 0.2319, 0.6392, 0.7789]], "relaxed_in": "r²SCAN", "starting_structure": "a calculated one from the Alexandria database"}, "ground_state": {"method": "r²SCAN", "program": "dft", "energy_above_hull_meV_per_atom": 41, "magnetic_order": "none"}, "notes_on_the_results": {"notes": ["By Löwdin's projections, O1's p orbital along the axis of Vzz holds 1.50 electrons, and the two across it 1.80 each on average; O2's p orbital along the axis of Vzz holds 1.52 electrons, and the two across it 1.74 each on average; O3's p orbital along the axis of Vzz holds 1.51 electrons, and the two across it 1.74 each on average. These counts move charge from anions to cations, so they compare only between sites with like neighbours, and to about 0.03 electron. In our tests such counts followed large changes of a gradient, but not always those of about 10%.", "Where the asymmetry is near 1, Vzz's sign and axis say little."]}, "run_times": {"this_property": ["r²SCAN single point with electric field gradients (11 atoms, 250 k-points): 51 s on 4 vCPUs (Intel Xeon).", "r²SCAN single point (11 atoms, 250 k-points): 61 s on 4 vCPUs (Intel Xeon).", "Together these used 7.5 vCPU-minutes."]}}